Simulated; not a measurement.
{"formula": "NiPS", "space_group": "P2_13", "property": "phonon-limited electrical resistivity", "method": {"name": "An attempt at harmonic phonons and their coupling to each spin's electrons by linear response in PBEsol, without spin–orbit coupling", "program": "dft", "known_error": "It leaves out magnons and disorder of the spins, and in our tests it gave 0.24 to 0.79 times the measured resistivities of seven magnets that are ordered at 300 K, and Fe's current a polarisation of 21%, against 77% measured in a film (arXiv:2412.20531)."}, "notes": ["It's in PBEsol since we don't run r²SCAN's linear response on magnets.", "The remaining notes are on the crystal's structure and ground state.", "A real form can lie above another if it is made at high pressure or temperature. DFT can also misrank two forms, as r²SCAN puts rutile above anatase, and hcp Co above bcc."], "caution": "The crystal's structure or ground state is in some doubt; see the notes after the results.", "structure": {"cell": {"a": 5.54}, "sites": [["Ni", "4a", 0.0056, 0.0056, 0.0056], ["P", "4a", 0.611, 0.611, 0.611], ["S", "4a", 0.3887, 0.3887, 0.3887]], "relaxed_in": "r²SCAN", "starting_structure": "a measured one from the Crystallography Open Database"}, "values": {"resistivity_300K_microohm_cm": null}, "ground_state": {"method": "r²SCAN", "program": "dft", "energy_above_hull_meV_per_atom": 32, "magnetic_order": "ferromagnetic", "kind_of_order_is_decided_in_this_method": false}, "notes_on_the_results": {"notes": ["No value is given. PBEsol loses its moments, so the response would be of another state than the ground state's. Either state may be the real one.", "The remaining notes are on the crystal's structure and ground state.", "The crystal lies 32 meV per atom above another structure of this formula, one built by analogy with a form of PdPS, in space group Pbcn.", "The magnetic order is undecided, since the lowest states are too close to rank with confidence. DFT often gives a metal weak moments that the real one lacks, so this one's may not be real."]}, "run_times": {"this_property": ["PBEsol single point, 3 runs (12 atoms): from 8 s (54 k-points, spin-polarised) to 24 s (9×9×9 k-mesh, spin-polarised) on 4 vCPUs (AMD EPYC), summing to 45 s.", "PBEsol relaxation (12 atoms, 250 k-points, spin-polarised, 5 steps): 10 s on 16 vCPUs (AMD EPYC).", "Together these used 5.7 vCPU-minutes."]}}